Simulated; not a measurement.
{"formula": "Rb2TlSb2", "space_group": "C2/m", "property": "Bader charges", "method": {"name": "r²SCAN+rVV10, with Bader's analysis of the density", "program": "our DFT code", "known_error": "In our tests on over 100 crystals, our DFT code's and VASP's mean charges of an element differed by 0.01 e in the median, and by about 0.3 e at most, in perchlorates, where our DFT code's match a calculation with all the electrons."}, "notes": ["Sites are numbered by element in the order of the structure's list, and are given only where an element's atoms differ by 0.05 e or more.", "A Bader charge is not an oxidation state: in a salt it's usually smaller, and in an alloy it also counts how the atoms share the space.", "Our own script averages the atoms' charges, and gives any maximum of the density on a bond between two like atoms of a non-metal or metalloid to those atoms.", "Electrons between the atoms, as in an electride, count as an atom's unless the density has a maximum there.", "The values leave out spin–orbit coupling."], "values": {"mean_charges_e": {"Rb": 0.74, "Tl": -0.01, "Sb": -0.73}, "charges_of_unlike_sites_e": {"Sb1": -0.57, "Sb2": -0.89}, "mean_basin_volumes_Å3": {"Rb": 30.6, "Tl": 35.2, "Sb": 47.3}}, "structure": {"cell": {"a": 12.433, "b": 5.805, "c": 12.275, "beta": 120.4}, "sites": [["Rb", "4i", 0.0061, 0, 0.1861], ["Rb", "4i", 0.1822, 0, 0.6005], ["Tl", "4i", 0.2753, 0, 0.1399], ["Sb", "4i", 0.3697, 0, 0.9469], ["Sb", "4i", 0.4825, 0, 0.6059]], "relaxed_in": "r²SCAN+rVV10", "starting_structure": "a calculated one from the Alexandria database"}, "ground_state": {"method": "r²SCAN+rVV10", "program": "our DFT code", "energy_above_hull_meV_per_atom": 44, "magnetic_order": "none"}, "run_times": {"this_property": ["Our DFT code, r²SCAN+rVV10 single point with Bader charges (10 atoms, 288 k-points): 39 s on 16 vCPUs (Intel Xeon)."]}}